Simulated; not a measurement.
{"formula": "FeNiMnAl", "space_group": "I4/mmm", "property": "random alloy", "of": {"alloy": "(Fe1-xNix)2MnAl", "x": 0.5}, "method": {"name": "r²SCAN on a special quasirandom cell of 64 atoms, at 0 K and without the entropy of mixing", "program": "Our DFT code, and icet 4.0 for the arrangement", "known_error": "We have no test on such alloys, and in our tests on eight alloys of two metals, the mixing energy missed the measured or fitted one by 17 meV per atom on average, and by 48 in Cu–Au."}, "notes": ["In our tests on metals, r²SCAN made strong magnets' moments 14% too large on average, and gave moments to many that have no magnetic order, which can also shift a mixing energy.", "The distances are means over each shared site's 14 nearest atoms.", "r²SCAN puts the magnetic metals Cr, Fe and Co too low in energy beside many of their compounds, so one that has been made can seem unstable, most of all where that element is among its competing phases. In our tests, the formation energies of CoSb, Co₂P, Zr₂Co, HfCo₂, FeGe, FeSi and Cr₃Si lay about 0.1 to 0.2 eV per atom above measured ones, but those of Pt's alloys with Cr or Fe (CrPt₃, FePt, FePt₃ and Fe₃Pt) lay about as far below."], "structure": {"cell": {"a": 4.189, "c": 5.617}, "sites": [[{"Fe": 0.5, "Ni": 0.5}, "4d", 0, 0.5, 0.25], ["Mn", "2a", 0, 0, 0], ["Al", "2b", 0, 0, 0.5]], "relaxed_in": "r²SCAN", "starting_structure": "one between the relaxed Fe2MnAl and Ni2MnAl, both begun in the structure of Fe2MnAl, which is a calculated one from the Materials Project"}, "values": {"mixing_energy_meV_per_atom": 10.1, "interaction_parameter_eV_per_shared_site": 0.081, "formation_energy_eV_per_atom": -0.294, "net_spin_moment_μB_per_atom": 1.59, "mean_sizes_of_spin_moments_in_atomic_spheres_μB": {"Fe": 2.51, "Ni": 0.66, "Mn": 3.4, "Al": 0.09}, "density_g_per_cm3": 6.62, "volume_Å3_per_atom": 12.32, "volume_above_vegards_law_percent": -0.8, "mean_nearest_neighbour_distances_Å": {"Fe–Fe": 2.8, "Fe–Ni": 2.99, "Fe–Mn": 2.55, "Fe–Al": 2.55, "Ni–Ni": 2.89, "Ni–Mn": 2.5, "Ni–Al": 2.51}}, "ground_state": {"method": "r²SCAN", "program": "our DFT code", "energy_above_hull_meV_per_atom": 55}, "repeats": [{"of": "a random alloy's supercell", "report": ["VASP and our DFT code each calculated the alloy's cell and its end members' again in r²SCAN, with the atoms held. The cell had fewer k-points than for its values, whose error the two codes share.", "VASP's mixing energy is 0.1 meV per atom lower, and its forces on the cell differ by up to 0.01 eV/Å.", "The cell's net moment is 101.7 μB in VASP, and 101.6 in our DFT code."], "run_times": {"this_calculation": ["Our DFT code, r²SCAN single point (64 atoms, 4×4×4 k-mesh, spin-polarised): 3.7 min on 16 vCPUs (AMD EPYC).", "Our DFT code, r²SCAN single point (8 atoms, 968 k-points, spin-polarised): 23 s on 4 vCPUs (AMD EPYC)."]}}], "notes_on_the_results": {"notes": ["Ni2MnAl keeps this space group, but differs much from Fe2MnAl in its atoms' places or its cell's shape, and the mixing energy and Vegard's law are taken from that form.", "Among measured and predicted phases the hull is of Mn2NiAl (P4/nmm), Fe5Al (C2/m), Ni2MnAl (I4/mmm) and NiAl (Pm-3m), and lies 45 meV per atom below those end members.", "The mixing energy takes the end members on the cell's own k-points, and would be 10.4 meV per atom with them on their usual meshes. In our tests on small cells of metals, the k-points left errors of up to 4 meV per atom in the mixing energy.", "The cell's spins were started in the ferromagnetic order that was found for Ni2MnAl. Another cell, which was started in Fe2MnAl's order, gave a mixing energy of 51.8 meV per atom, at x = 0.5. No other start was tried, so a lower state may exist, and a real alloy's spins may be disordered. The mixing energy is taken from each end member's own lowest state, which for Fe2MnAl is antiferromagnetic.", "The structure is the supercell's average, in Fe2MnAl's symmetry, and the atoms lie up to 0.33 Å from its sites. A learned potential took the relaxation's first steps, and DFT finished it.", "The formation energy is relative to ferromagnetic bcc Fe, ferromagnetic fcc Ni, antiferromagnetic δ-Mn (lower in r²SCAN than its usual form) and fcc Al."]}, "run_times": {"this_property": ["Our DFT code, r²SCAN single point, 24 runs: from 4 s (4 atoms, 1,024 k-points, light settings) to 20 s (8 atoms, 512 k-points, spin-polarised, light settings) on 4 vCPUs, summing to 3.2 min.", "Our DFT code, r²SCAN relaxation, 8 runs (spin-polarised): from 9 s (4 atoms, 9×9×9 k-mesh, 6 steps) to 51 s (4 atoms, 16×16×16 k-mesh, 5 steps) on 4 vCPUs, summing to 3.7 min.", "Our DFT code, r²SCAN single point, 3 runs (8 atoms, 512 k-points, spin-polarised, light settings): 19 to 65 s each on 4 vCPUs, summing to 1.8 min.", "Our DFT code, r²SCAN single point with band energies (8 atoms, 968 k-points, bands at 205 k-points, spin-polarised): 50 s on 4 vCPUs (AMD EPYC).", "The learned potential PET-OMat, first guess at the structure, which DFT may not use (8 atoms): 13 s on 4 vCPUs (AMD EPYC).", "Our DFT code, r²SCAN single point, 19 runs (spin-polarised): from 9 s (8 atoms, 100 k-points) to 41 s (16 atoms, 256 k-points, light settings) on 4 vCPUs (AMD EPYC), summing to 6.0 min.", "Our DFT code, r²SCAN single point, 11 runs (spin-polarised): from 10 s (16 atoms, 250 k-points, light settings) to 7.7 min (64 atoms, 5×5×5 k-mesh) on 16 vCPUs (AMD EPYC), summing to 18 min.", "Our DFT code, r²SCAN relaxation, 9 runs (spin-polarised): from 18 s (8 atoms, 968 k-points, 5 steps) to 6.2 min (64 atoms, 4×4×4 k-mesh, 3 steps) on 16 vCPUs (AMD EPYC), summing to 24 min.", "Our DFT code, r²SCAN relaxation, 2 runs (8 atoms, spin-polarised): 13 s (150 k-points, 5 steps) and 35 s (192 k-points, 10 steps) on 4 vCPUs (AMD EPYC).", "Our DFT code, r²SCAN single point with band energies (4 atoms, 17×17×17 k-mesh, bands at 424 k-points, spin-polarised): 11 s on 16 vCPUs (AMD EPYC).", "The learned potential PET-OMat, relaxations of the shaken end members, with the choice of their supercell (64 atoms): 30 s on 4 vCPUs (AMD EPYC).", "icet and the learned potential PET-OMat, search for a special quasirandom structure, and its relaxation to start DFT from (64 atoms): 73 s on 4 vCPUs (AMD EPYC).", "Our DFT code, r²SCAN relaxation, unconverged, 3 runs (64 atoms, 4×4×4 k-mesh, spin-polarised): from 14 min (7 steps) to 17 min (6 steps) on 16 vCPUs (AMD EPYC), summing to 46 min.", "Together these used 25 vCPU-hours.", "Its runs, timed or not, include those on its pure end members."]}}